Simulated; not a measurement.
{"formula": "K2Li2GeO4", "space_group": "P-1", "property": "refractive index and optical absorption", "method": {"name": "r²SCAN by independent particles, moved to HSE06's gap, without excitons, local fields, phonons or spin–orbit coupling", "program": "dft", "known_error": "In our tests on 54 crystals with direct gaps over 1.2 eV, it missed the refractive index measured below the gap by 3% on average, while Abbe numbers were about a quarter too high, and absorption near the edge was often only half the measured."}, "notes": ["The remaining notes are on the crystal's structure and ground state.", "The gap in r²SCAN is typically 20 to 30% too narrow, by our tests."], "values": {"refractive_index_at_long_wavelengths": 1.62, "electronic_permittivity": 2.63, "refractive_index_at_589_nm": 1.64, "refractive_index_at_589_nm_by_polarisation": {"nearly perpendicular to the ac plane": 1.62, "at 4° from a": 1.64, "at 16° from c": 1.66}, "birefringence_at_long_wavelengths": 0.032, "birefringence_at_589_nm": 0.034, "abbe_number": 50, "onset_of_direct_absorption_at_1_per_μm_eV": 5.77, "onset_above_band_gap_eV": 0.41, "onset_of_direct_absorption_at_10_per_μm_eV": 6.35, "direct_absorption_at_589_nm_per_μm": 0, "efficiency_of_an_ideal_solar_cell_0.5_μm_thick_by_direct_absorption_percent": 0.0}, "structure": {"cell": {"a": 5.513, "b": 5.659, "c": 8.49, "alpha": 82.73, "beta": 72.33, "gamma": 83.05}, "sites": [["K", "2i", 0.0284, 0.1524, 0.2689], ["K", "2i", 0.2837, 0.7269, 0.0247], ["Li", "2i", 0.1947, 0.5921, 0.4192], ["Li", "2i", 0.4245, 0.1856, 0.4392], ["Ge", "2i", 0.3523, 0.311, 0.735], ["O", "2i", 0.1269, 0.3598, 0.6197], ["O", "2i", 0.2238, 0.1967, 0.9389], ["O", "2i", 0.3907, 0.8723, 0.3905], ["O", "2i", 0.4973, 0.4286, 0.2687]], "relaxed_in": "r²SCAN", "starting_structure": "a guess, made by putting other elements into another crystal's structure, and relaxing or resizing it with learned potentials"}, "ground_state": {"method": "r²SCAN", "program": "dft", "energy_above_hull_meV_per_atom": 2, "magnetic_order": "none"}, "notes_on_the_results": {"notes": ["Every transition is moved up by 1.04 eV, which makes the least direct gap 5.44 eV, as in HSE06. The band gap in HSE06 is 5.37 eV, and without phonons nothing is absorbed between the two.", "The transition across r²SCAN's least direct gap, at Γ, is weak: its Kane energy 2|p|²/m is 0.39 eV, as a mean over polarisations. The first transition at that point whose mean Kane energy is 1 eV or more lies 0.35 eV higher.", "Direct absorption that is under 1 per μm, but can still matter in a thick piece, begins at the least direct gap of 5.44 eV.", "Some polarisation reaches 1 per μm at 5.50 eV, and at 5.93 eV all of them do, a spread of 0.44 eV. The first polarisation lies at 38° from a and the last at 39° from c, 65° apart.", "Up to 12 eV, the mean ε₂, smoothed by 0.1 eV, has a peak of 2.4 at 9.4 eV.", "The onsets share the error of HSE06's gap. In our tests on crystals other than halides to which it gave 4 to 6 eV, HSE06 missed 14 measured band gaps by 0.4 eV on average, nearly always too narrow, and 28 edges of absorption by as much, either way."]}, "run_times": {"this_property": ["HSE06 single point with band energies (18 atoms, 24 k-points, bands at 4 k-points): 12 s on 16 vCPUs (AMD EPYC).", "r²SCAN single point with independent-particle optics (18 atoms, 75 k-points, 116 bands, k·p interpolation between the k-points): 20 s on 16 vCPUs (AMD EPYC).", "r²SCAN single point with independent-particle optics (18 atoms, 75 k-points, 1 k-point for the optics, 32 empty bands): 9 s on 16 vCPUs (AMD EPYC).", "Together these used 11 vCPU-minutes."]}}